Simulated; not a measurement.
{"formula": "BaNi2F8", "space_group": "C2", "property": "magnetic ground state among collinear orders", "method": {"name": "r²SCAN+U (U = 2.4 eV on Ni)", "program": "dft", "known_error": "On oxides and halides with a U in our tests, it told rightly whether a magnet has a net moment or is an antiferromagnet in 158 of 184, missed measured ordered moments by 0.3 μB on average, and gave an order to 10 of 11 that really have none. Its competing phases and elements may have used any of our builds. Put on one zero, their energies agreed within 0.13 meV per atom in nine of ten, but about one magnetic run in fifty ended in another state."}, "notes": ["The moments are spins alone, and a site's is that within a sphere whose radius is about 0.4 of its atom's shortest bond.", "A label such as F1 counts that element's sites, in the structure's order.", "In our tests on five chlorides and bromides, the gap in r²SCAN with a U was up to 1.5 eV too narrow. We have tested no fluoride, whose gap may be several eV too narrow."], "caution": "Some of these results are doubtful; see the notes after them.", "values": {"magnetic_order": "ferromagnetic", "kind_of_order_is_decided_in_this_method": false, "net_moment_μB_per_formula_unit": 2.0, "magnetisation_T": 0.15, "site_moments_μB": {"Ni": 0.97, "F1": -0.06, "F2": -0.04}, "list_of_orders": [{"order": "parallel spins", "energy_meV_per_magnetic_atom": 0}, {"order": "spins opposed in none of the Ni–Ni pairs at 3.57 Å, none at 3.60 Å and all at 5.95 Å", "energy_meV_per_magnetic_atom": 0.3}, {"order": "spins opposed in 1/4 of the Ni–Ni pairs at 3.57 Å, 1/4 at 3.60 Å and none at 5.95 Å", "energy_meV_per_magnetic_atom": 5.3}, {"order": "spins opposed in all of the Ni–Ni pairs at 3.57 Å, none at 3.60 Å and none at 5.95 Å", "energy_meV_per_magnetic_atom": 9.4}]}, "structure": {"cell": {"a": 12.466, "b": 4.83, "c": 5.303, "beta": 107.49}, "sites": [["Ba", "2a", 0, 0, 0], ["Ni", "4c", 0.2482, 0.0908, 0.7468], ["F", "4c", 0.1065, 0.2037, 0.663], ["F", "4c", 0.1078, 0.4793, 0.165], ["F", "4c", 0.2044, 0.7905, 0.903], ["F", "4c", 0.206, 0.9011, 0.3949]], "relaxed_in": "r²SCAN+U (U = 2.4 eV on Ni)", "starting_structure": "a calculated one from the Alexandria database"}, "ground_state": {"method": "r²SCAN+U", "program": "dft", "energy_above_hull_meV_per_atom": 38}, "notes_on_the_results": {"notes": ["By their coarse meshes of k-points, the list's energies can be several meV off.", "The magnetic order is undecided, since the lowest states are too close to rank with confidence. One of them has opposed spins and no net moment, and the values are for another.", "This is the lowest state found from 11 collinear starts. The list's distances and energies, per Ni, are from rougher runs with fewer k-points, on the structure relaxed from parallel spins. With the full k-points, and relaxed only where that promised a gain, the best other state lies 0.3 meV per Ni higher. The gap depends on the order: in r²SCAN+U and on the same k-points, another state, with opposed spins and no net moment, has a gap that is 0.17 eV wider. The list leaves out further states, from +9.4 up.", "The electrons with a U may settle in several states, and this is the lowest that a search found in this cell. A run that starts from free atoms' orbitals, with high parallel spins, ends instead in another insulating state with moments of 2.2 μB. That lies 77 meV per atom above the lowest state that a search of the orbitals finds, with both on a starting guess that a learned potential had relaxed and DFT hadn't."]}}